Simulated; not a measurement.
{"formula": "Mn(SO4)Cl", "space_group": "C2/c", "property": "band gap", "method": {"name": "HSE06, without phonons or spin–orbit coupling", "program": "dft", "known_error": "In our tests on 44 magnetic insulators of 3d metals, HSE06 missed the measured gap, mostly an edge of absorption, by 0.7 eV on average, and was usually too wide."}, "notes": ["Whether the gap is direct is judged in the zone of the magnetic cell, which is twice as large as the crystal's primitive cell and folds its bands.", "Excitations within a partly filled d shell can absorb light far below this gap.", "The remaining notes are on the crystal's structure and ground state.", "r²SCAN+U can choose the wrong magnetic order, or give one to a crystal that really has none."], "values": {"band_gap_eV": 2.58, "gap_type": "direct", "least_direct_gap_eV": 2.58, "sizes_of_the_largest_moments_within_atomic_spheres_μB": {"Mn": 3.39}}, "structure": {"cell": {"a": 7.58, "b": 7.651, "c": 7.665, "beta": 116.69}, "sites": [["Mn", "4c", 0.25, 0.25, 0], ["S", "4e", 0, 0.0732, 0.25], ["Cl", "4e", 0, 0.591, 0.25], ["O", "8f", 0.0318, 0.1784, 0.1087], ["O", "8f", 0.1787, 0.0417, 0.8493]], "relaxed_in": "r²SCAN+U (U = 1.7 eV on Mn)", "starting_structure": "a calculated one, made by putting other elements into a structure from the Materials Project or the Crystallography Open Database and relaxing it with the learned potential PET-OMat"}, "ground_state": {"method": "r²SCAN+U", "program": "dft", "energy_above_hull_meV_per_atom": 14, "band_gap_eV": 1.29, "magnetic_order": "antiferromagnetic"}, "run_times": {"this_property": ["HSE06 single point with band energies (28 atoms, 24 k-points, bands at 4 k-points, spin-polarised): 69 s on 16 vCPUs (Intel Xeon)."]}}